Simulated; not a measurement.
{"formula": "Zr6FeAg2", "space_group": "P-62m", "property": "a calculation that gave no result", "of": {"calculation": "the spins' linear response", "settings": {"transition": "Néel", "functional": "r2SCAN"}}, "method": {"name": "the spins' linear response, for the crystal as relaxed in r²SCAN", "program": "dft"}, "notes": ["The remaining notes are on the crystal's structure and ground state.", "r²SCAN puts the magnetic metals Cr, Fe and Co too low in energy beside many of their compounds, so one that has been made can seem unstable, most of all where that element is among its competing phases.", "r²SCAN can give a metal moments that are too large, or that the real one lacks, and can choose the wrong order."], "caution": "The crystal's structure or ground state is in some doubt; see the notes after the results.", "structure": {"cell": {"a": 8.084, "c": 3.244}, "sites": [["Zr", "3f", 0.39, 0, 0], ["Zr", "3g", 0.7579, 0, 0.5], ["Fe", "1a", 0, 0, 0], ["Ag", "2d", "1/3", "2/3", 0.5]], "relaxed_in": "r²SCAN", "starting_structure": "a calculated one from the Alexandria database"}, "ground_state": {"method": "r²SCAN", "program": "dft", "energy_above_hull_meV_per_atom": 101, "magnetic_order": "antiferromagnetic", "kind_of_order_is_decided_in_this_method": false}, "notes_on_the_results": {"notes": ["The calculation in r²SCAN gave no ordering temperature. The response couldn't be completed, as happens where a moment dies on the finer mesh or the state is unstable, so there are no values.", "The remaining notes are on the crystal's structure and ground state.", "The magnetic order is undecided, since the lowest states are too close to rank with confidence.", "In its magnetic order, a distortion shifts atoms by up to 0.01 Å, which is averaged out in the structure that is given."]}, "run_times": {"this_calculation": ["r²SCAN single point (18 atoms, 42 k-points, spin-polarised, light settings): 39 s on 4 vCPUs (AMD EPYC).", "r²SCAN single point with exchange couplings, stopped by an error (18 atoms, 270 k-points, spin-polarised): 3.1 min on 32 vCPUs (AMD EPYC).", "Together these used 1.7 vCPU-hours."]}}